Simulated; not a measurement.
{"formula": "Ni7Ge4", "space_group": "P-6m2", "property": "optical response and colour of a metal", "method": {"name": "r²SCAN", "program": "dft", "known_error": "In our tests on 21 metals, its reflectance near 633 nm missed the measured one by 4 percentage points in the median, but by 19 to 28 in copper, TiN and AuAl₂, and in an earlier test by 38 in VN."}, "notes": ["The spectrum is that of independent particles, without local fields or spin–orbit coupling. The free electrons' damping isn't calculated, but taken as 0.1 eV. The transitions between bands are smeared by 0.1 eV, and their lifetimes, which would smooth peaks and dips, are left out.", "A reflectance is a flat surface's at normal incidence, and the colour is that of its mirror reflection in daylight. They and ε are means over polarisations. The film is free-standing and has that mean ε, and the sunlight is AM1.5G. The sphere is far smaller than the wavelength, and a value for a range is a mean over photon energy.", "The lowest plasmon is taken as the first energy at which ε₁ rises through zero with an ε₂ under 2, or under 5 if that zero is sharp. The strongest peak of energy loss can lie far higher. Over 8 eV ε₁ often grazes zero, so the plasmon can be many eV wide, and another zero could have counted. Its energy hasn't been tested against measurement."], "caution": "The crystal's structure or ground state is in some doubt; see the notes after the results.", "values": {"unscreened_plasma_energy_of_free_electrons_eV": 4.93, "least_unscreened_plasma_energy_over_polarisations_eV": 3.46, "polarisation_of_plasmon_and_onset": "across c", "lowest_plasmon_eV": 19.42, "interband_onset_eV": null, "reflectance_percent": {"450 nm": 41, "550 nm": 46, "633 nm": 50, "650 nm": 52}, "permittivity_at_633_nm": {"ε1": -2.3, "ε2": 12}, "interband_ε2": {"0.5 eV": 39, "0.75 eV": 32, "1 eV": 19, "1.25 eV": 29, "1.5 eV": 20, "2 eV": 12, "3 eV": 9.0, "5 eV": 12}, "plasmonic_quality_−ε1/ε2_at_633_nm": 0.19, "colour_CIELAB": {"L*": 74, "a*": 0, "b*": 7, "C*": 7}, "sunlight_absorbed_by_an_opaque_piece_percent": 42, "daylight_through_a_10_nm_film_percent": 35, "width_of_hyperbolic_range_eV": 0.12, "absorption_of_a_small_sphere_in_water_um2_per_um3": {"400 to 700 nm": 21, "700 to 1350 nm": 5.8}, "mean_interband_ε2_from_800_to_2500_nm": 27}, "structure": {"cell": {"a": 3.936, "c": 9.93}, "sites": [["Ni", "1a", 0, 0, 0], ["Ni", "2h", "1/3", "2/3", 0.127], ["Ni", "2h", "1/3", "2/3", 0.3791], ["Ni", "2i", "2/3", "1/3", 0.2554], ["Ge", "1e", "2/3", "1/3", 0], ["Ge", "1f", "2/3", "1/3", 0.5], ["Ge", "2g", 0, 0, 0.2559]], "relaxed_in": "r²SCAN", "starting_structure": "a calculated one from the Alexandria database"}, "ground_state": {"method": "r²SCAN", "program": "dft", "energy_above_hull_meV_per_atom": 46, "magnetic_order": "none"}, "notes_on_the_results": {"notes": ["The free electrons' plasma energy is 4.93 eV (5.5 across c and 3.5 along c). The plasmon is given for light polarised across c, where the crystal conducts best. That polarisation's ε₁ first rises through zero at 2.49 eV, but with an ε₂ of 11 that is too damped to count as a plasmon. The lowest zero that is sharp, or has little loss, is the plasmon at 19.42 eV.", "Up to 8 eV, the mean ε₂ of the transitions between bands has local peaks of 30 at 1.3 eV and 13 at 4.8 eV. For light polarised across c, the ε₂ of the transitions between bands is already over 1 at 0.3 eV, the lowest energy that is looked at, so no onset is given. A clear window, in which it stays under 1 just above the plasmon, is looked for only where the plasmon lies under 5 eV.", "At 633 nm, depending on the polarisation, it reflects 52% across c and 47% along c, a contrast of 4 points by the unrounded values.", "The absorption of a small sphere of it in water has no strong, clear peak between 0.5 and 5 eV, but rises to 42 μm² per μm³ by 5 eV. The sphere's plasmon needs ε₁ near −3.5 and a small ε₂.", "From 0.99 eV to 1.11 eV the crystal is hyperbolic: ε₁ is negative for one polarisation and positive for another, and in both larger in size than ε₂. The loss matters least at 1.04 eV, where ε is −27 + 23i across c and 21 + 17i along c. Its lower end is set by the positive ε₁, and just beyond it ε is 16 + 16i along c. Its upper end is set by the negative ε₁, and just beyond it ε is −21 + 21i across c.", "The remaining notes are on the crystal's structure and ground state.", "Another structure of this formula, one from the Materials Project in space group Imm2, lies 20 meV per atom below the crystal."]}, "run_times": {"this_property": ["r²SCAN single point with independent-particle optics (11 atoms, 605 k-points, 172 bands, k·p interpolation between the k-points): 2.5 min on 4 vCPUs (AMD EPYC)."]}}